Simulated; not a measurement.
{"formula": "MnAlP", "space_group": "Pnma", "property": "plasma frequency and Fermi velocity", "method": {"name": "r²SCAN", "program": "The DFT code and BoltzTraP2 26.3.1", "known_error": "In our tests on 28 metals, its plasma frequencies missed the measured ones by 13% in the median and were mostly too high, most of all in the magnets Fe and FeSn, at 1.7 and 2.6 times the measured."}, "notes": ["BoltzTraP2 interpolated the bands from 236 irreducible k-points. The sums over the Fermi surface are at 300 K, without spin–orbit coupling. The plasma frequency is Drude's, unscreened. All electrons are taken to have one mean free path λ, which isn't calculated. Correlations that make electrons heavier are left out.", "These are the figures of the magnetic order that is given, and can change much with that order.", "The remaining notes are on the crystal's structure and ground state.", "r²SCAN can give a metal moments that are too large, or that the real one lacks, and can choose the wrong order."], "caution": "The crystal's structure or ground state is in some doubt; see the notes after the results.", "values": {"plasma_frequency_eV": 2.57, "rms_fermi_velocity_1e5_m_per_s": 3.91, "resistivity_times_mean_free_path_1e-16_ohm_m2": 30.2, "lowest_plasma_frequency_eV": 2.06, "highest_plasma_frequency_eV": 2.93, "resistivity_times_mean_free_path_along_best_axis_1e-16_ohm_m2": 24.5, "resistivity_times_mean_free_path_along_worst_axis_1e-16_ohm_m2": 47.3}, "structure": {"cell": {"a": 6.265, "b": 3.34, "c": 7.53}, "sites": [["Mn", "4c", 0.1681, 0.25, 0.0751], ["Al", "4c", -0.0055, 0.25, 0.6543], ["P", "4c", 0.3128, 0.25, 0.3584]], "relaxed_in": "r²SCAN", "starting_structure": "a calculated one from the Alexandria database"}, "ground_state": {"method": "r²SCAN", "program": "dft", "energy_above_hull_meV_per_atom": 217, "magnetic_order": "antiferromagnetic"}, "notes_on_the_results": {"notes": ["The plasma frequency is 2.93 eV along c, 2.65 along b and 2.06 along a, with a root mean square of 2.57. On their own k-mesh, these sums have 0.22 states per eV and atom at the Fermi level.", "The resistivity times λ is 24.5 × 10⁻¹⁶ Ω m² along c, 26.8 along b and 47.3 along a, with a harmonic mean of 30.2.", "The remaining notes are on the crystal's structure and ground state.", "The crystal's relaxation moved far from the starting structure."]}, "run_times": {"this_property": ["r²SCAN single point with band energies, 3 runs (12 atoms, 616 k-points, spin-polarised): from 22 s (bands at 96 k-points) to 29 s (bands at 320 k-points) on 16 vCPUs (AMD EPYC), summing to 77 s.", "BoltzTraP2, band interpolation and Boltzmann transport, 2 runs (12 atoms, 8 bands): 4 s (96 irreducible k-points) and 4 s (236 irreducible k-points) on 4 vCPUs (Intel Xeon).", "Together these used 21 vCPU-minutes."]}}